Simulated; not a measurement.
{"formula": "BaAg2SiTe2S2", "space_group": "C2", "property": "band gap under pressure", "method": {"name": "r²SCAN+rVV10, from cells of slightly less and more volume with the shape and atoms relaxed, at 0 K", "program": "dft", "known_error": "In our tests of r²SCAN on nine mostly stiff crystals without moments, the gap's dE/d ln V was on average 1.0 eV from the measured one and its dE/dP 7 meV per GPa, though a soft crystal's error per GPa can be many times that."}, "notes": ["The slopes leave out spin–orbit coupling, which can change them.", "The remaining notes are on the crystal's structure and ground state.", "r²SCAN+rVV10 puts Cu's and Ag's filled d levels too high, so such a compound's gap is typically 0.6 to 1.1 eV too narrow, and can close."], "caution": "The crystal's structure or ground state is in some doubt; see the notes after the results.", "structure": {"cell": {"a": 10.878, "b": 7.215, "c": 7.08, "beta": 128.52}, "sites": [["Ag", "4c", 0.1823, 0, 0.2177], ["Ba", "2a", 0, 0.4875, 0], ["Si", "2b", 0, 0.0549, 0.5], ["Te", "4c", 0.1485, 0.8276, 0.8441], ["S", "4c", 0.1533, 0.2128, 0.4716]], "relaxed_in": "r²SCAN+rVV10", "starting_structure": "a calculated one from the Open Quantum Materials Database"}, "values": {"gap_slope_with_pressure_meV_per_GPa": -94.1, "gap_slope_with_log_volume_eV": 3.27, "least_direct_gap_slope_with_log_volume_eV": 3.27, "hydrostatic_bulk_modulus_GPa": 34.7}, "ground_state": {"method": "r²SCAN+rVV10", "program": "dft", "energy_above_hull_meV_per_atom": 88, "band_gap_eV": 0.72, "band_gap_with_spin_orbit_eV": 0.72, "magnetic_order": "none"}, "notes_on_the_results": {"notes": ["With 2% less and more volume (steps of 0.02 in ln V), and the shape and atoms relaxed, the pressure changes by +0.73 and −0.66 GPa, which is a bulk modulus of 34.7 GPa. Each 1% of volume changes a by 0.32%, b by 0.37% and c by −0.03%, and the angles too.", "The r²SCAN+rVV10 gap changes by −62 meV when squeezed and by +68 meV when stretched, so dE/d ln V is 3.27 eV and dE/dP is −94.1 meV per GPa.", "The gap stays direct, so the least direct gap has nearly the same slope.", "The remaining notes are on the crystal's structure and ground state.", "Started from a learned potential's guess instead, DFT relaxes the crystal into another form, with space group C2 and 27.21 Å³ per atom, which is 4 meV per atom lower."]}, "run_times": {"this_property": ["r²SCAN+rVV10 relaxation in a fixed cell, 9 runs (8 atoms, 192 k-points): from 9 s (3 steps) to 17 s (5 steps) on 16 vCPUs (AMD EPYC), summing to 1.9 min.", "r²SCAN+rVV10 single point with band energies, 3 runs (8 atoms, 108 k-points, bands at 51 k-points): 5 to 6 s each on 16 vCPUs (AMD EPYC), summing to 16 s.", "Together these used 35 vCPU-minutes."]}}